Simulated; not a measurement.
{"formula": "Na3Tl2InO6", "space_group": "C2/m", "property": "elastic stiffness", "method": {"name": "r²SCAN, from the stresses under strains of about 1% with the atoms relaxed, at 0 K", "program": "dft", "known_error": "In our tests of r²SCAN on semiconductors and insulators without moments, the bulk modulus was typically 6% from the measured one (167 crystals), and the shear modulus 4%, mostly too high (57)."}, "notes": ["The constants are the independent ones, in Voigt's notation, with x along a and y in the plane of a and b.", "The first three moduli are a polycrystal's, as Hill's means of Reuss's and Voigt's bounds, and they give the sound speeds and the Debye temperature. The hydrostatic bulk modulus is a single crystal's, in the limit of zero pressure. The minimum conductivity is Cahill's estimate of what vibrations alone would carry in the same solid fully disordered, at high temperature, and isn't the crystal's.", "An elastically stable crystal can still have unstable vibrations.", "The values leave out spin–orbit coupling.", "The remaining notes are on the crystal's structure and ground state.", "The gap of an oxide of Zn, Cd, In or tetravalent Sn in r²SCAN is often half the real one."], "structure": {"cell": {"a": 5.762, "b": 9.973, "c": 5.793, "beta": 109.44}, "sites": [["Na", "2a", 0, 0, 0], ["Na", "4g", 0, 0.3327, 0], ["Tl", "4h", 0, 0.1667, 0.5], ["In", "2d", 0, 0.5, 0.5], ["O", "4i", 0.2524, 0, 0.7205], ["O", "8j", 0.2346, 0.3392, 0.7224]], "relaxed_in": "r²SCAN", "starting_structure": "a calculated one from the Alexandria database"}, "values": {"bulk_modulus_GPa": 93.6, "shear_modulus_GPa": 49.7, "young_modulus_GPa": 127, "poisson_ratio": 0.27, "elastically_stable": true, "elastic_constants_GPa": {"C11": 197, "C12": 80.2, "C13": 46.0, "C22": 199, "C23": 45.7, "C33": 131, "C44": 39.8, "C55": 40.0, "C66": 58.4, "C15": 7.1, "C25": -6.9, "C35": -0.1, "C46": -7.0}, "density_g_per_cm3": 7.28, "hydrostatic_bulk_modulus_GPa": 90.4, "bulk_modulus_bounds_GPa": [90.4, 96.7], "shear_modulus_bounds_GPa": [48.0, 51.3], "universal_anisotropy_index": 0.41, "bulk_over_shear_modulus": 1.88, "young_moduli_along_x_y_z_GPa": [156, 158, 116], "linear_compressibilities_along_x_y_z_per_TPa": [2.65, 2.63, 5.78], "longitudinal_sound_speed_km_per_s": 4.68, "transverse_sound_speed_km_per_s": 2.61, "mean_sound_speed_km_per_s": 2.91, "debye_temperature_K": 367, "minimum_lattice_thermal_conductivity_W_per_m_K": 0.99}, "ground_state": {"method": "r²SCAN", "program": "dft", "energy_above_hull_meV_per_atom": 3, "magnetic_order": "none"}, "run_times": {"this_property": ["r²SCAN relaxation in a fixed cell for the elastic constants, 8 runs (12 atoms, 5×5×5 k-mesh, 4 steps): 10 to 21 s each on 16 vCPUs (Intel Xeon), summing to 1.8 min."]}}